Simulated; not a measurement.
{"formula": "Ti5Co4Ir", "space_group": "P4/mmm", "property": "orbital make-up of the electronic states", "method": {"name": "r²SCAN, with Löwdin's projections of the states", "program": "our DFT code", "known_error": "In our tests on 61 crystals, our DFT code and VASP agreed within 0.05 eV on a centre and 1 point on a share nine times in ten, but another choice of orbitals often changes a share by 10 to 60% of itself, and typically moves a centre by 0.1 eV, or by 0.3 for an early metal's d and 0.7 for a metal's p."}, "notes": ["Our DFT code projects the states on free atoms' orbitals, made orthogonal by Löwdin's method, and our own script averages over energy, so counts and shares are approximate.", "A shell's centre is the mean energy of the middle 80% of its filled states, over all its element's atoms, and its marks are the means around their 10% and 90% points. Its count includes its share of the bonds, so a formally empty shell has one too.", "Energies are from the Fermi level, and states are counted down to −12 eV, or −17 for Ti 3d. A shell may have gaps between its marks, so its centre is a mean and needn't be a level. Weight in a distant band can pull a mark far out, and the centre too.", "Densities of states are of both spins, and are converged to about 5%, except beside narrow peaks and in dips. Those at the Fermi level are averaged over about 0.1 eV, so beside a steep edge they take in its tail.", "The rest of the states lies in shells that aren't named, such as most elements' outer s, or in no orbital, as between the atoms. Most metals' empty p shells aren't projected on, so their neighbours' counts and shares take in part of that weight.", "These states are calculated without spin–orbit coupling, which would split Ir 5d.", "The remaining notes are on the crystal's structure and ground state.", "r²SCAN puts the magnetic metals Cr, Fe and Co too low in energy beside many of their compounds, so one that has been made can seem unstable, most of all where that element is among its competing phases.", "r²SCAN can give a metal moments that are too large, or that the real one lacks, and can choose the wrong order."], "caution": "The crystal's structure or ground state is in some doubt; see the notes after the results.", "values": {"filled_shells": {"Ti 3d": {"electrons_per_atom": 2.9, "centre_eV": -2.48, "lower_mark_eV": -4.6, "upper_mark_eV": -0.5}, "Co 3d": {"electrons_per_atom": 7.8, "centre_eV": -2.71, "lower_mark_eV": -4.1, "upper_mark_eV": -1.5}, "Ir 5d": {"electrons_per_atom": 8.0, "centre_eV": -4.02, "lower_mark_eV": -5.5, "upper_mark_eV": -2.3}}, "states_at_the_fermi_level_per_eV_per_atom": 0.53, "mean_states_per_eV_per_atom_in_ranges_from_the_fermi_level": {"−1.5 to 0 eV": 0.56, "−0.3 to 0 eV": 0.5, "0 to 0.3 eV": 0.76, "0 to 1.5 eV": 1.43}, "shares_at_the_fermi_level_percent": {"Ti 3d": 70, "Co 3d": 13, "Ir 5d": 4, "the rest": 13}, "states_at_the_fermi_level_per_eV_per_atom_of_its_element": {"Ti 3d": 0.74, "Co 3d": 0.18, "Ir 5d": 0.19}}, "structure": {"cell": {"a": 2.997, "c": 15.217}, "sites": [["Ti", "1a", 0, 0, 0], ["Ti", "2g", 0, 0, 0.196], ["Ti", "2g", 0, 0, 0.3916], ["Co", "2h", 0.5, 0.5, 0.0973], ["Co", "2h", 0.5, 0.5, 0.2954], ["Ir", "1d", 0.5, 0.5, 0.5]], "relaxed_in": "r²SCAN", "starting_structure": "a calculated one from the Alexandria database"}, "ground_state": {"method": "r²SCAN", "program": "our DFT code", "energy_above_hull_meV_per_atom": 14, "magnetic_order": "antiferromagnetic", "kind_of_order_is_decided_in_this_method": false}, "notes_on_the_results": {"notes": ["Within 1.5 eV of the Fermi level the density of states, per eV and atom and averaged over about 0.1 eV, is highest (2.69) at +1.20 eV. Within 1.5 eV of the Fermi level it is lowest (0.34) at −0.65 eV.", "The remaining notes are on the crystal's structure and ground state.", "The magnetic order is undecided, since the lowest states are too close to rank with confidence."]}, "run_times": {"this_property": ["Our DFT code, r²SCAN single point with density of states (20 atoms, 432 k-points, 1,452-point k-mesh for the density of states, spin-polarised): 2.9 min on 16 vCPUs (AMD EPYC)."]}}